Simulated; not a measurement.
{"formula": "VWTe4", "space_group": "Cm", "property": "one free layer's structure and bands, and the energy to peel it off the crystal", "method": {"name": "r²SCAN+rVV10", "program": "dft", "known_error": "Layers with moments or a Hubbard U are all but untested against measurement, and in our tests of r²SCAN+rVV10 on others its exfoliation energies lay within the wide scatter of measurements for three crystals and 35% under the one measurement for a fourth, and of gapless layers only graphene has been compared, whose work function it put 0.3 eV too low."}, "notes": ["Energies are for each Å² that the layer has in the crystal.", "The layer is polar, so its work functions are for its lower face and then its upper one, by the heights in its structure.", "The layer's values leave out spin–orbit coupling.", "The free layer keeps the order of spins that it has within the crystal, and no other was tried.", "r²SCAN can give a metal moments that the real one lacks, so the layer's may be false, and so may the bands that it has with them.", "The shortest contact between the crystal's layers is Te–Te.", "The layer was relaxed with about 14 Å of vacuum between its images, keeping its symmetry, and wasn't tested for distortions or unstable vibrations. Its cell is converged to about 0.3% by its stress, with any steps made between relaxations in fixed cells.", "The space group and the ground state are the bulk crystal's, as are the sizes of the errors in the later notes, though their warnings about the method hold for the layer too.", "The remaining notes are on the crystal's structure and ground state.", "r²SCAN+rVV10 can give a metal moments that are too large, or that the real one lacks, and can choose the wrong order."], "values": {"exfoliation_energy_meV_per_Å2": 26.2, "exfoliation_energy_meV_per_atom": 97, "layer_band_gap_eV": 0.0, "layer_states_at_fermi_level_per_eV_per_atom": 0.35, "layer_work_function_eV": [4.94, 5.02], "layer_step_in_vacuum_level_eV": 0.08, "layer_magnetic_order": "antiferromagnetic", "layer_thickness_between_outermost_nuclei_Å": 4.12, "layer_strain_when_freed_percent": {"least": -3.9, "greatest": -0.6}, "layer_spacing_in_the_crystal_Å": 6.72, "shortest_contact_between_layers_Å": 3.75}, "structure": {"free_layer": {"layer_group_in_its_standard_setting": "pm11", "cell": {"a": 3.362, "b": 12.679, "gamma": 90.0}, "columns": ["element", "x", "y", "height_Å", "moment_within_its_sphere_μB"], "atoms": [["V", 0.0, 0.0246, 0.086, 0.72], ["V", 0.0, 0.5246, 0.086, -0.72], ["W", 0.5, 0.3449, -0.068, 0.12], ["W", 0.5, 0.8449, -0.068, -0.12], ["Te", 0.0, 0.3976, -2.06, 0.0], ["Te", 0.0, 0.8976, -2.06, 0.0], ["Te", 0.5, 0.1481, -1.447, -0.03], ["Te", 0.5, 0.6481, -1.447, 0.03], ["Te", 0.0, 0.2202, 1.518, -0.01], ["Te", 0.0, 0.7202, 1.518, 0.01], ["Te", 0.5, 0.4742, 2.06, 0.04], ["Te", 0.5, 0.9742, 2.06, -0.04]], "relaxed_in": "r²SCAN+rVV10"}, "bulk_crystal": {"cell": {"a": 14.318, "b": 3.497, "c": 6.379, "beta": 110.14}, "sites": [["V", "2a", 0, 0, 0], ["W", "2a", 0.4865, 0, 0.6307], ["Te", "2a", 0.0955, 0, 0.4656], ["Te", "2a", 0.393, 0, 0.1618], ["Te", "2a", 0.6425, 0, 1.0121], ["Te", "2a", 0.8423, 0, 0.6241]], "relaxed_in": "r²SCAN+rVV10", "starting_structure": "a calculated one from the Alexandria database"}}, "ground_state": {"method": "r²SCAN+rVV10", "program": "dft", "energy_above_hull_meV_per_atom": 96, "magnetic_order": "antiferromagnetic"}, "notes_on_the_results": {"notes": ["The cell given is the layer's magnetic one, with 2 times the area of its chemical cell."]}, "run_times": {"this_property": ["r²SCAN+rVV10 single point, 9 runs (12 atoms, spin-polarised): from 27 s (85 k-points, cell with vacuum) to 2.1 min (800 k-points) on 16 vCPUs (AMD EPYC), summing to 14 min.", "r²SCAN+rVV10 relaxation in a fixed cell, 6 runs (12 atoms, 80 k-points, spin-polarised, cell with vacuum): from 29 s (4 steps) to 60 s (7 steps) on 16 vCPUs (AMD EPYC), summing to 4.6 min.", "r²SCAN+rVV10 single point with band energies (12 atoms, 85 k-points, bands at 102 k-points, spin-polarised, cell with vacuum): 1.8 min on 16 vCPUs (AMD EPYC).", "Together these used 5.3 vCPU-hours."]}}